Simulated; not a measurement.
{"formula": "Cs2Hg3I8·H2O", "space_group": "Cm", "property": "relaxed structure and formation energy", "method": {"name": "r²SCAN+rVV10", "program": "dft", "known_error": "On compounds with a large volume per atom in our tests, it missed measured formation enthalpies by 0.06 eV per atom and volumes by 1.7% on average. Its competing phases and elements may have used any of our builds. Put on one zero, their energies agreed within 0.13 meV per atom in nine of ten, but about one magnetic run in fifty ended in another state."}, "notes": ["The values with spin–orbit coupling rest on a further run, with no atom moved. All the others leave it out.", "The hull is built from a list of measured and predicted phases of these elements, in the same method. Most of those were relaxed by a learned potential and then loosely by DFT, which in a few left the potential's cell as it was.", "A label such as Hg1 counts that element's sites, in the structure's order.", "Our list of phases has no other structure of this formula, so none was compared.", "The gap of a halide in r²SCAN+rVV10 is typically 25 to 35% too narrow, by our tests.", "With spin–orbit coupling a gap in r²SCAN+rVV10 is usually too narrow, so it needn't be nearer the real one than the gap without."], "structure": {"cell": {"a": 7.401, "b": 21.71, "c": 7.627, "beta": 107.65}, "sites": [["Cs", "4b", 0, 0.1235, 0], ["Hg", "2a", 0.2378, 0, 0.5642], ["Hg", "4b", 0.3556, 0.1955, 0.6394], ["O", "2a", 0.8173, 0, 0.8069], ["H", "2a", 0.6923, 0, 0.8232], ["H", "2a", 0.7929, 0, 0.6747], ["I", "2a", 0.3709, 0, 0.9392], ["I", "2a", 0.8806, 0, 0.3261], ["I", "4b", 0.0091, 0.3045, 1.0119], ["I", "4b", 0.4544, 0.0976, 0.444], ["I", "4b", 0.4495, 0.3103, 0.4946]], "relaxed_in": "r²SCAN+rVV10", "before_relaxation": {"source": "a measured one from the Crystallography Open Database", "space_group": "Cm", "cell": {"a": 7.43, "b": 21.644, "c": 7.671, "beta": 107.96}, "sites": [["Cs", "4b", 0, 0.1248, 0], ["Hg", "2a", 0.2436, 0, 0.5576], ["Hg", "4b", 0.3585, 0.1942, 0.6331], ["O", "2a", 0.824, 0, 0.7956], ["H", "2a", 0.7053, 0, 0.7801], ["H", "2a", 0.8386, 0, 0.6899], ["I", "2a", 0.3642, 0, 0.9251], ["I", "2a", 0.8912, 0, 0.327], ["I", "4b", 0.0068, 0.3053, 0.9975], ["I", "4b", 0.4549, 0.0981, 0.44], ["I", "4b", 0.4571, 0.3078, 0.4923]]}}, "values": {"formation_energy_eV_per_atom": -0.855, "energy_above_hull_meV_per_atom": 0, "cohesive_energy_eV_per_atom": 2.29, "band_gap_eV": 1.99, "gap_is_direct": true, "least_direct_gap_eV": 1.99, "density_g_per_cm3": 5.41, "volume_Å3_per_atom": 36.5, "magnetic_order": "none", "formation_energy_with_spin_orbit_eV_per_atom": -0.852, "band_gap_with_spin_orbit_eV": 1.7, "least_direct_gap_with_spin_orbit_eV": 1.7, "dimensions_of_bonding": 3, "is_polar": true, "nearest_neighbours_Å": {"O–H": 0.97, "Hg–I": 2.72, "Cs–O": 3.16}, "neighbours": {"Cs": "1 O at 3.16 Å and 8 I at 3.93 to 4.16 Å [1 more I at 4.92 Å]", "Hg1 and Hg2": "4 I at 2.72 to 2.96 Å [HgI₄, with angles of 91 to 132°]", "O": "2 H at 0.97 Å (104° apart) and 2 Cs at 3.16 Å (Cs–O–Cs 116°)", "H1 and H2": "1 O at 0.97 Å, facing 1 I at 2.78 to 2.92 Å (O–H···I 158 to 169°)", "I1 and I2": "1 Hg at 2.72 to 2.73 Å and 2 Cs at 3.94 to 3.96 Å", "I3": "1 Hg at 2.72 Å and 3 Cs (1 at 3.93, 1 at 3.98 and 1 at 4.05 Å)", "I4": "2 Hg at 2.82 and 2.96 Å (97° apart) and 1 Cs at 4.02 Å", "I5": "2 Hg at 2.87 and 2.90 Å (99° apart) and 2 Cs at 4.02 and 4.16 Å"}, "lowest_mixture_of_other_formulas": [{"formula": "Cs2Hg3I8", "space_group": "Cm", "share_of_atoms": 0.812, "formation_energy_eV_per_atom": -0.801, "structure_is_from": "the Materials Project"}, {"formula": "H2O", "space_group": "R-3", "share_of_atoms": 0.188, "formation_energy_eV_per_atom": -1.067, "structure_is_from": "the Materials Project"}], "energy_above_that_mixture_meV_per_atom": -4}, "measured": ["Measured at an unlisted temperature: a = 7.430 Å, b = 21.644 Å, c = 7.671 Å and β = 107.96° (Wu et al., Dalton Transactions, 2014; COD 7030761). The relaxed volume is 0.5% smaller. In the measured cell, the relaxed fractional coordinates put every atom but H within 0.08 Å of its measured place, and every H within 0.32 Å. A measured place of H is often rough, above all where it was found with X-rays, which hardly see H and put it too near the atom that it is bonded to.", "Measured: volume 36.67 Å³/atom (296 K, diffraction)."], "notes_on_the_results": {"notes": ["DFT reaches this structure both by itself and after a learned potential has taken the relaxation's first steps. No distortion of lower symmetry was looked for, except any that an order of spins or orbitals brings, so the crystal may be unstable against one.", "Through its 4 I, Hg1 shares corners with 2 Hg (Hg–I–Hg 97°). Through its 4 I, Hg2 shares corners with 3 Hg (Hg–I–Hg 97 to 99°). That count leaves out Cs and O.", "The formation energy is relative to bcc Cs, solid Hg, O₂ molecules, H₂ molecules and solid I₂.", "No moments survive from a start with parallel spins.", "The band gap is direct, at Γ."]}, "run_times": {"relaxation_and_ground_state": ["r²SCAN+rVV10 single point, 2 runs (16 atoms): 26 s (12 k-points) and 43 s (15 k-points, spin-polarised) on 4 vCPUs (AMD EPYC).", "r²SCAN+rVV10 single point (16 atoms, 20 k-points, spin-polarised): 13 s on 16 vCPUs (AMD EPYC).", "r²SCAN+rVV10 relaxation, 3 runs (16 atoms): from 20 s (12 k-points, 8 steps) to 32 s (15 k-points, 9 steps) on 16 vCPUs (AMD EPYC), summing to 77 s.", "r²SCAN+rVV10 single point with band energies, 2 runs (16 atoms, 20 k-points): 14 s (bands at 15 k-points) and 32 s (bands at 64 k-points) on 16 vCPUs (AMD EPYC).", "r²SCAN+rVV10+SOC single point with band energies, 2 runs (16 atoms, 12 k-points): 39 s (bands at 10 k-points) and 46 s (with a search for the band edges over many further k-points) on 16 vCPUs (AMD EPYC).", "Together these used 64 vCPU-minutes."]}}